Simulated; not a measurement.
{"formula": "HfO2", "space_group": "P4_2/nmc", "property": "point defect", "of": {"defect": "interstitial C"}, "method": {"name": "r²SCAN supercell at one k-point, searched from several starting structures in PBEsol, corrected for its size, and set against HSE06's band edges, with the energies of the states that are stable or nearly so from a larger supercell of 144 atoms", "program": "VASP 6.6.1, with our DFT code for the band edges and the permittivity, and pydefect 0.10.1 for the correction", "known_error": "This sort of defect wasn't checked systematically, but donors' levels deeper than 0.1 eV were 0.4 eV from measured ones on average, and anion vacancies' 0.6 eV; formation energies were 0.5 eV off for Schottky and Frenkel pairs, nearly all in halides, and a like calculation of neutral oxygen vacancies was 0.8 eV off; those tests had no larger supercell."}, "notes": ["Charges from +4 to 0 were calculated, in a supercell of 60 atoms whose images lie 9.5 Å apart. There, at one mean-value k-point, away from Γ, VASP relaxed 19 defect structures with PBEsol, and then, with r²SCAN, the best at each charge that the defect held. A relaxation stops, often at its first step in the second functional, once it is predicted to gain under 4 meV more in the first or 8 meV in the second, and that gain is counted. One that runs out of steps may have up to 50 meV left. The size correction (after Kumagai and Oba) uses a static permittivity of 17 to 174 by axis.", "The remaining notes are on the crystal's structure and ground state.", "The gap in r²SCAN is typically 20 to 30% too narrow, by our tests."], "caution": "Some of these results are doubtful; see the notes after them.", "values": {"host_band_gap_eV": 6.37, "stable_charges": null, "transition_levels": [{"charges": "+4/+2", "above_valence_band_eV": null, "below_conduction_band_eV": null}, {"charges": "+2/+1", "above_valence_band_eV": null, "below_conduction_band_eV": null}, {"charges": "+1/0", "above_valence_band_eV": 4.02, "below_conduction_band_eV": 2.35}], "formation_energy_with_fermi_level_at_valence_band_top_eV": {"+4": -8.27, "+3": -3.86, "+2": null, "+1": 2.85, "0": 6.87}, "formation_energy_with_fermi_level_in_mid_gap_eV": 4.46, "growth_for_these_energies": {"favours_the_defect": "most", "chemical_potentials_from_elements_at_0_K_eV": {"C": 0.0}, "in_equilibrium_with": ["elemental C"]}, "unpaired_electrons": {"+4": 0, "+2": 0, "+1": 1, "0": 0}}, "structure": {"origin_choice": 2, "cell": {"a": 3.577, "c": 5.203}, "sites": [["Hf", "2a", 0.75, 0.25, 0.75], ["O", "4d", 0.25, 0.25, 0.0539]], "relaxed_in": "r²SCAN", "starting_structure": "a calculated one from the Materials Project"}, "ground_state": {"method": "r²SCAN", "program": "our DFT code", "energy_above_hull_meV_per_atom": 48, "magnetic_order": "none"}, "notes_on_the_results": {"notes": ["Aligned by the mean electrostatic potential, HSE06's valence-band top lies 0.68 eV below r²SCAN's, and its conduction-band bottom 0.44 eV above r²SCAN's, whose gap is 5.25 eV with the supercell's settings. These values leave out spin–orbit coupling, which hardly changes the ground state's gap. Unless it is said below, a deep level stays put while those edges move, so its depth changes by that edge's shift.", "With r²SCAN, VASP also relaxed the states that are stable or nearly so in a larger supercell, of 144 atoms whose images lie 12.6 Å apart, and corrected them likewise. That changed their energies by −0.12 eV at +4, −0.16 eV at +3, −0.15 eV at +2, −0.30 eV at +1 and −0.04 eV at 0. The results include those changes, while the structures, the relaxation that follows a capture and any other state's energy are the first cell's. Counting from the valence-band top, the first cell alone gave (+4/0) at 3.77 eV. Not all of that is settled. A still larger cell might move (+1/0) and the formation energy by up to as much again, either way.", "At a charge of +1, with one unpaired electron and 51% of the atoms' spin on one C, it has 2 O at 1.41 Å. At a charge of +4, it has 4 O at 1.37 to 1.41 Å. At a charge of 0, it has 2 O at 1.47 Å.", "At a charge of +2 it or the atoms near it can rearrange, but the best such structure that was found misses being stable by 0.17 eV where it comes nearest: it has 3 O at 1.41 to 1.44 Å, and one O atom has moved 0.9 Å towards it.", "The following capture's numbers are only for information, and aren't settled, since the energy of one of its two charges isn't. At a charge of +1 the defect can capture a hole from the valence-band top, which frees 3.53 eV. The atoms then move, by 18.5 amu^½ Å in mass-weighted distance, and give 1.46 eV to phonons, so the emission peaks at 2.08 eV. Of that relaxation, 0.52 eV is the correction for the cell's size, mostly for the ions' polarisation beyond it. The motion and its forces are only those within the cell. By the forces that set off that motion, the phonons' mean energy is 74 meV, and so the Huang–Rhys factor is 20. That makes the band 0.78 eV wide at half its height in the cold, and 0.82 eV at 300 K. The two states' parabolas cross 0.74 eV up, which is the classical barrier to capture without light. Any error in HSE06's gap passes into these energies. This capture is at the level (+2/+1), 3.53 eV above the valence-band top and 2.84 eV below the conduction-band bottom. That isn't among the levels above, since the state at a charge of +2 misses being stable by 0.17 eV where it comes nearest. In that state, it has 3 O at 1.41 to 1.44 Å, and one O atom has moved 0.9 Å towards it.", "No run was made at a negative charge, since the search stops where PBEsol shows no level of the defect's own for more electrons, so such a state isn't ruled out.", "The closed shell at a charge of +2 came out unstable beside a stable open one, from whose structure it wasn't started. So a lower form or spin of it may have been missed, and its energy and levels aren't settled.", "These numbers aren't settled, and are only for information. The charges that came out stable are +4, +1 and 0. With the Fermi level at the valence-band top, the formation energy came out at −0.69 eV at a charge of +2. Counted from the valence-band top, the runs put the level (+4/+1) at 3.71 eV.", "With the Fermi level less than 2.07 eV above the valence-band top its energy is below zero, so it would form until it had pushed the Fermi level back.", "Each charge's spin was chosen at a k-point that splits degenerate levels, and in PBEsol unless another came close there, so a higher one may be the true one. Only its likeliest places were calculated, so a lower one may have been missed. Only the nearest neighbours are listed, so longer bonds may be left out. HSE06 often makes so wide a gap too narrow, by a few tenths of an eV or, in the widest, by over 2 eV, so levels may lie further from one edge or both than is given, and one just inside the true gap may be missed. The edges' error also passes into the formation energies of charged states, and of those with a shallow or localised carrier.", "This defect has no settled list of stable charges in r²SCAN, HSE06 or DD-RSH-CAM, so the functionals aren't compared on those, or on whether it has donor or acceptor levels. The one level that can be compared is (+1/0): r²SCAN, HSE06 and DD-RSH-CAM put it 63%, 63% and 64% of the way up their gaps, and differ by 1% of the gap. Levels that aren't settled in r²SCAN, HSE06 or DD-RSH-CAM are left out of this comparison, and the functionals may differ more on those. These results aren't independent: each hybrid starts from r²SCAN's structures and spins and tries no other charge, and r²SCAN takes HSE06's band edges.", "The remaining notes are on the crystal's structure and ground state.", "The crystal lies 48 meV per atom above another structure of this formula, a measured one (COD 1528988) in space group P2_1/c."]}, "run_times": {"this_property": ["Our DFT code, r²SCAN single point (6 atoms, 150 k-points): 5 s on 4 vCPUs (AMD EPYC).", "Our DFT code, HSE06 single point with band energies (6 atoms, 72 k-points, bands at 3 k-points): 16 s on 16 vCPUs (AMD EPYC).", "Our DFT code, r²SCAN single point with band energies (6 atoms, 256 k-points, bands at 4 k-points): 7 s on 4 vCPUs (AMD EPYC).", "Our DFT code, r²SCAN DFPT Γ-point phonons, permittivity and Born charges with their ground state (6 atoms, 150 k-points, further k-points of its own for the field's response): 28 s on 4 vCPUs (AMD EPYC).", "pydefect, finite-size charge corrections, 25 runs: 2 to 4 s each on 4 vCPUs, summing to 71 s.", "Its runs, timed or not, include those on the perfect crystal, and any on an element, but not those behind its hull of competing phases."]}}